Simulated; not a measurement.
{"reaction": "Li(NEtMe) → LiH + MeN=CHMe", "what": "β-Hydride elimination from NEtMe in (ethylmethylamido)lithium, in the gas", "ligands": {"NEtMe": "ethylmethylamido"}, "about": "Each species is calculated as one uncharged molecule in vacuum, in its lowest form found, whatever its form in a real solid, liquid or vapour. Molecules are chosen to fill series, and some have never been made.", "series": ["β-Hydride elimination from NEtMe in M(NEtMe), in the gas", "β-Hydride elimination from X in LiX, in the gas"], "method": {"program": "Our DFT code, in Gaussian basis sets, with all electrons and scalar relativity (X2C).", "structures": "Shapes, conformers and spins were searched with the learned potential OrbMol-v2. The lowest few of each spin were then relaxed in PBE0-D3(BJ), which also gave the harmonic vibrations. That used x2c-TZVPPall on C and H, and the energies' basis on other atoms.", "energies": "Single points on those structures, each with a search for lower electronic states, in x2c-TZVPPall (quadruple zeta from K on) with added diffuse functions, and with no counterpoise correction. Open shells are unrestricted, and so is a singlet where that lowers it. Each species has the spin that is lowest in ωB97M-V, which is the main method. ωB97M(2) is a double hybrid.", "CCSD(T)": "On restricted Hartree–Fock orbitals, in x2c-TZVPPall, plus MP2's change on going to x2c-QZVPPall with added diffuse functions. Hf to Hg instead have cc-pwCVTZ-PP and cc-pwCVQZ-PP, with core potentials. The valence is correlated, with any shells just under it, and the rest is frozen. It isn't extrapolated to a complete basis.", "ωB97M-V in PySCF": "A repeat in a second code, PySCF, on the same structures, in def2-TZVPPD, which has core potentials beyond Kr and otherwise no relativity.", "thermal_terms": "An ideal gas at 1 bar, of rigid rotors with PBE0-D3(BJ)'s unscaled harmonic vibrations. The entropy of modes under about 100 cm⁻¹ is damped by Grimme's formula. Only one conformer counts, so entropies and free energies of floppy molecules are rough. All the methods share these terms, and the spin–orbit shift.", "charges_and_bond_orders": "Intrinsic charges and spin populations come from our DFT code's own form of intrinsic atomic orbitals, and bond orders are Wiberg–Mayer indices in similar orbitals.", "spin_orbit_coupling": "Only degenerate radicals' first-order lowering is counted, from their PBE0 orbitals, or for a free atom from our DFT code's built-in PBE atom."}, "check_against_measurements": "This kind of step is unchecked, as the check had no such case. On 16 measured enthalpies of reductive elimination (of H2, CH4, SiH4 or a halogen, mostly from groups 13 and 14), ωB97M-V is off by a mean of 11 kJ/mol (3.7%), and passes the marks that were set beforehand.", "check_of_the_search": "Of 139 random reactions that were searched again, with 2.5 times the effort and other random starts, 0 of 263 species and 2 of 32 saddles came out over 4 kJ/mol lower. The largest fall in a barrier was 41 kJ/mol (13%). The reaction enthalpies moved by a mean of 0.1 kJ/mol (0.04%). That leaves out 1 whose repeat hadn't ended.", "products_less_reactants": {"enthalpy_at_298_K_kJ_per_mol": {"ωB97M-V": 128.6, "PBE0-D3(BJ)": 144.4, "r²SCAN-D4": 137.0, "ωB97M(2)": 132.2, "CCSD(T)": 135.8, "ωB97M-V in PySCF": 129.3}, "agreement": "The 6 values agree on its sign. They span 16 kJ/mol, or 12% of ωB97M-V's.", "its_parts_kJ_per_mol": {"ωB97M-V electronic energy": 147.3, "spin–orbit shift": 0.0, "PBE0-D3(BJ) zero-point energy": -23.3, "heating to 298 K": 4.6}, "PBE0-D3(BJ)_entropy_at_298_K_J_per_mol_K": 137, "ωB97M-V_Gibbs_energy_at_1_bar_kJ_per_mol": {"298 K": 88, "500 K": 59, "700 K": 30}, "D3(BJ)_dispersion's_part_of_PBE0's_value_kJ_per_mol": 6.4}, "barrier": {"path": "One step, in the reactant's spin, in which a hydrogen moves from the ligand's β carbon to the centre, through a four-membered ring. No other mechanism was searched, and one may be faster.", "search": "It's the lowest found in 16 tries with the learned potential OrbMol-v2, refined in PBE0-D3(BJ). It was followed downhill to both sides in PBE0-D3(BJ) too.", "check_against_measurements": "This reaction counts as unchecked, as the check had too few cases like it. A check on 9 measured activation energies (of β-hydride elimination from alkyls of B, Al and Ga, and of the decay of SiH4, Si2H6 and GeH4) missed its marks, as only 5 gave a saddle in PBE0. With ωB97M-V added for such saddles, 9 of the same cases give one, and ωB97M-V is off by a mean of 10 kJ/mol (6.3%), and most on Si2H6, whose saddle lies under its products. Its changes between like molecules are 83% off, and too few are clear for a verdict.", "notes": ["In enthalpy the saddle lies below the separate products, so parting those takes more than this barrier."], "from_the_separate_reactants_to_the_saddle_without_tunnelling": {"enthalpy_at_298_K_kJ_per_mol": {"ωB97M-V": 80.4, "PBE0-D3(BJ)": 84.6, "r²SCAN-D4": 76.0, "ωB97M(2)": 85.0, "CCSD(T)": 86.3, "ωB97M-V in PySCF": 80.4}, "agreement": "The 6 values agree on its sign. They span 10 kJ/mol, or 13% of ωB97M-V's.", "its_parts_kJ_per_mol": {"ωB97M-V electronic energy": 96.1, "spin–orbit shift": 0.0, "PBE0-D3(BJ) zero-point energy": -15.8, "heating to 298 K": 0.1}, "PBE0-D3(BJ)_entropy_at_298_K_J_per_mol_K": 5, "ωB97M-V_Gibbs_energy_at_1_bar_kJ_per_mol": {"298 K": 79, "500 K": 78, "700 K": 76}, "D3(BJ)_dispersion's_part_of_PBE0's_value_kJ_per_mol": 0.2}, "saddle_in_PBE0-D3(BJ)": {"imaginary_wavenumber_cm⁻¹": 237, "breaking": [{"bond": "C–H", "length_Å": 2.326, "order": 0.17}, {"bond": "Li–N", "length_Å": 1.936, "order": 0.11}], "forming": [{"bond": "Li–H", "length_Å": 1.64, "order": 0.35}], "moving_hydrogen's_intrinsic_charge_e": -0.6, "centre's_intrinsic_charge_e": 0.73, "atoms_Å": "Li 0.000 0.000 0.000; C 0.631 -2.869 0.064; C 0.768 -1.847 -1.010; N 1.525 -0.815 -0.872; C 1.649 0.038 -2.032; H 1.309 -3.700 -0.159; H 0.908 -2.464 1.037; H -0.386 -3.254 0.101; H -1.284 -0.840 -0.578; H 0.362 -2.116 -1.990; H 2.623 0.528 -2.030; H 0.885 0.836 -2.015; H 1.516 -0.498 -2.978"}}, "rates": {"method": "Transition-state theory for this one path, with no tunnelling or recrossing. It's capped where the step or its reverse would outrun the collisions of hard spheres 5 Å across. It's the forward rate alone, in the high-pressure limit, so a small molecule at a reactor's pressure can be far slower, and a surface far faster. The rates aren't checked against measurements, and an error of 10 kJ/mol changes one 8-fold at 300 °C. The methods share their entropies, whose error can be tenfold too, and isn't in the spread.", "200 °C": {"log10_of_the_rate_per_s": {"ωB97M-V": 3.2, "PBE0-D3(BJ)": 1.5, "r²SCAN-D4": 2.3, "ωB97M(2)": 2.8, "CCSD(T)": 2.4}, "spread_across_methods_in_powers_of_ten": 1.7, "in_ωB97M-V": {"set_by": "the products' parting", "ΔH_kJ_per_mol": 129, "log10_of_the_prefactor_of_exp(−ΔH/RT)_per_s": 17.5}}, "300 °C": {"log10_of_the_rate_per_s": {"ωB97M-V": 5.7, "PBE0-D3(BJ)": 4.3, "r²SCAN-D4": 4.9, "ωB97M(2)": 5.4, "CCSD(T)": 5.0}, "spread_across_methods_in_powers_of_ten": 1.4, "in_ωB97M-V": {"set_by": "the products' parting", "ΔH_kJ_per_mol": 129, "log10_of_the_prefactor_of_exp(−ΔH/RT)_per_s": 17.5}}, "400 °C": {"log10_of_the_rate_per_s": {"ωB97M-V": 7.2, "PBE0-D3(BJ)": 6.2, "r²SCAN-D4": 6.8, "ωB97M(2)": 6.9, "CCSD(T)": 6.8}, "spread_across_methods_in_powers_of_ten": 1.0, "in_ωB97M-V": {"set_by": "the saddle", "ΔH_kJ_per_mol": 81, "log10_of_the_prefactor_of_exp(−ΔH/RT)_per_s": 13.6}}}, "species": [{"species": "Li(NEtMe)", "name": "(ethylmethylamido)lithium", "formula": "C3H8LiN", "spin": "singlet", "starts_relaxed": {"by the learned potential": 24, "by DFT, until clearly higher": 1}, "in_PBE0-D3(BJ)": {"bonds_to_the_centre": [{"ligand": "NEtMe", "count": 1, "distances_Å": {"Li–N": 1.744}, "bond_order": 0.28, "relaxed_force_constant_N_per_m": 179, "ligand's_intrinsic_charge_e": -0.88}], "centre's_charge_e": {"intrinsic": 0.88, "Bader": 0.9}, "dipole_moment_D": 5.07, "highest_filled_level_eV": -4.19, "orbital_gap_eV": 3.19, "zero_point_energy_kJ_per_mol": 284.5, "entropy_at_298_K_J_per_mol_K": 328, "strongest_harmonic_infrared_bands_[cm⁻¹,km/mol]": [[101, 93], [1222, 72], [1232, 100], [2863, 257], [2892, 367]], "atoms_Å": "Li 0.000 0.000 0.000; C -1.781 -1.727 -0.639; C -1.594 -0.849 -1.866; N -0.612 0.161 -1.625; C -0.439 0.984 -2.780; H -0.841 -2.232 -0.374; H -2.123 -1.130 0.219; H -2.525 -2.511 -0.789; H -2.582 -0.423 -2.138; H -1.325 -1.506 -2.719; H 0.311 1.760 -2.601; H -1.368 1.503 -3.088; H -0.106 0.418 -3.672"}}, {"species": "LiH", "name": "lithium hydride", "formula": "HLi", "spin": "singlet", "starts_relaxed": {"by the learned potential": 8, "by DFT, until clearly higher": 1}, "in_PBE0-D3(BJ)": {"bonds_to_the_centre": [{"ligand": "H", "count": 1, "distances_Å": {"Li–H": 1.6}, "bond_order": 0.64, "relaxed_force_constant_N_per_m": 103, "ligand's_intrinsic_charge_e": -0.62}], "centre's_charge_e": {"intrinsic": 0.62, "Bader": 0.89}, "dipole_moment_D": 5.76, "highest_filled_level_eV": -5.44, "orbital_gap_eV": 4.33, "zero_point_energy_kJ_per_mol": 8.4, "entropy_at_298_K_J_per_mol_K": 171, "strongest_harmonic_infrared_bands_[cm⁻¹,km/mol]": [[1406, 159]], "atoms_Å": "Li 0.000 0.000 0.000; H -1.571 -0.214 -0.213"}}, {"species": "MeN=CHMe", "name": "N-methylethanimine", "formula": "C3H7N", "smiles": "CC=NC", "spin": "singlet"}], "run_times": ["search over shapes, conformers and spins, with the learned potential OrbMol-v2, 3 runs (2 to 13 atoms): 12 to 28 s each on 4 vCPUs (AMD EPYC).", "PBE0-D3(BJ) relaxations and vibrations, in our DFT code, 3 runs (2 to 13 atoms): 7 to 97 s each on 4 vCPUs (AMD EPYC).", "single points in four functionals, with PBE0's charges and bond orders, in our DFT code, 4 runs (2 to 13 atoms): 17 to 127 s each on 4 vCPUs (AMD EPYC).", "CCSD(T) in a triple-zeta basis, and MP2 in a quadruple-zeta one, in our DFT code, 2 runs (13 atoms): 26 to 39 s each on 16 vCPUs (AMD EPYC).", "CCSD(T) in a triple-zeta basis, and MP2 in a quadruple-zeta one, in our DFT code (2 atoms): 4 s on 4 vCPUs (AMD EPYC).", "CCSD(T) in a triple-zeta basis, and MP2 in a quadruple-zeta one, in our DFT code (11 atoms): 12 s on 8 vCPUs (AMD EPYC).", "search for the saddle point, with the learned potential OrbMol-v2 (13 atoms): 107 s on 4 vCPUs (AMD EPYC).", "PBE0-D3(BJ) saddle search and vibrations, in our DFT code (13 atoms): 166 s on 4 vCPUs (AMD EPYC)."]}